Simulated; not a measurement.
{"formula": "Ba3Sr2Pd3", "space_group": "Cm", "property": "plasma frequency and Fermi velocity", "method": {"name": "r²SCAN", "program": "The DFT code and BoltzTraP2 26.3.1", "known_error": "In our tests on 28 metals, its plasma frequencies missed the measured ones by 13% in the median and were mostly too high, most of all in the magnets Fe and FeSn, at 1.7 and 2.6 times the measured."}, "notes": ["BoltzTraP2 interpolated the bands from 224 irreducible k-points. The sums over the Fermi surface are at 300 K, without spin–orbit coupling. The plasma frequency is Drude's, unscreened. All electrons are taken to have one mean free path λ, which isn't calculated. Correlations that make electrons heavier are left out."], "values": {"plasma_frequency_eV": 1.55, "rms_fermi_velocity_1e5_m_per_s": 2.51, "resistivity_times_mean_free_path_1e-16_ohm_m2": 55.2, "lowest_plasma_frequency_eV": 1.2, "highest_plasma_frequency_eV": 1.91, "resistivity_times_mean_free_path_along_best_axis_1e-16_ohm_m2": 39.5, "resistivity_times_mean_free_path_along_worst_axis_1e-16_ohm_m2": 83.9}, "structure": {"cell": {"a": 14.302, "b": 6.194, "c": 15.259, "beta": 91.03}, "sites": [["Ba", "2a", 0, 0, 0], ["Ba", "2a", 0.0074, 0, 0.2635], ["Ba", "2a", 0.1027, 0, 0.761], ["Ba", "2a", 0.3032, 0, 0.1315], ["Ba", "2a", 0.396, 0, 0.4574], ["Ba", "2a", 0.8045, 0, 0.632], ["Sr", "2a", 0.1168, 0, 0.4973], ["Sr", "2a", 0.3816, 0, 0.818], ["Sr", "2a", 0.7211, 0, 0.9495], ["Sr", "2a", 0.7296, 0, 0.3159], ["Pd", "2a", 0.2076, 0, 0.9403], ["Pd", "2a", 0.2156, 0, 0.3247], ["Pd", "2a", 0.2717, 0, 0.6356], ["Pd", "2a", 0.8359, 0, 0.1325], ["Pd", "2a", 0.8944, 0, 0.8248], ["Pd", "2a", 0.9098, 0, 0.4428]], "relaxed_in": "r²SCAN", "starting_structure": "a calculated one from the Alexandria database"}, "ground_state": {"method": "r²SCAN", "program": "dft", "energy_above_hull_meV_per_atom": 91, "magnetic_order": "none"}, "notes_on_the_results": {"notes": ["The plasma frequency is 1.91 eV along b, 1.45 at 16° from [10−1] and 1.20 at 13° from [101], with a root mean square of 1.55. On their own k-mesh, these sums have 0.62 states per eV and atom at the Fermi level.", "The resistivity times λ is 39.5 × 10⁻¹⁶ Ω m² along b, 58.6 at 21° from [10−1] and 83.9 at 17° from [101], with a harmonic mean of 55.2."]}, "run_times": {"this_property": ["r²SCAN single point with band energies, 5 runs (16 atoms, 80 k-points): from 44 s (bands at 36 k-points) to 3.0 min (bands at 320 k-points) on 16 vCPUs, summing to 9.1 min.", "BoltzTraP2, band interpolation and Boltzmann transport, 3 runs (16 atoms, 8 bands): from 2 s (36 irreducible k-points) to 2 s (224 irreducible k-points) on 4 vCPUs (AMD EPYC), summing to 6 s.", "Together these used 2.4 vCPU-hours."]}}